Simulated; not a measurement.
{"formula": "Ba3Ga2GeSi", "space_group": "Imm2", "property": "optical response and colour of a metal", "method": {"name": "r²SCAN", "program": "dft", "known_error": "In our tests on 21 metals, its reflectance near 633 nm missed the measured one by 4 percentage points in the median, but by 19 to 28 in copper, TiN and AuAl₂, and in an earlier test by 38 in VN."}, "notes": ["The spectrum is that of independent particles, without local fields or spin–orbit coupling. The free electrons' damping isn't calculated, but taken as 0.1 eV. The transitions between bands are smeared by 0.1 eV, and their lifetimes, which would smooth peaks and dips, are left out.", "A reflectance is a flat surface's at normal incidence, and the colour is that of its mirror reflection in daylight. They and ε are means over polarisations. The film is free-standing and has that mean ε, and the sunlight is AM1.5G. The sphere is far smaller than the wavelength, and a value for a range is a mean over photon energy.", "The lowest plasmon is taken as the first energy at which ε₁ rises through zero with an ε₂ under 2, or under 5 if that zero is sharp. The strongest peak of energy loss can lie far higher. Over 8 eV ε₁ often grazes zero, so the plasmon can be many eV wide, and another zero could have counted. Its energy hasn't been tested against measurement."], "values": {"unscreened_plasma_energy_of_free_electrons_eV": 2.16, "least_unscreened_plasma_energy_over_polarisations_eV": 0.72, "polarisation_of_plasmon_and_onset": "along a", "lowest_plasmon_eV": 10.61, "interband_onset_eV": null, "reflectance_percent": {"450 nm": 44, "550 nm": 41, "633 nm": 42, "650 nm": 43}, "permittivity_at_633_nm": {"ε1": 7.9, "ε2": 15}, "interband_ε2": {"0.5 eV": 5.3, "0.75 eV": 8.3, "1 eV": 11, "1.25 eV": 13, "1.5 eV": 12, "2 eV": 14, "3 eV": 13, "5 eV": 6.7}, "colour_CIELAB": {"L*": 70, "a*": 1, "b*": -3, "C*": 3}, "sunlight_absorbed_by_an_opaque_piece_percent": 58, "daylight_through_a_10_nm_film_percent": 31, "width_of_hyperbolic_range_eV": 0.27, "absorption_of_a_small_sphere_in_water_um2_per_um3": {"400 to 700 nm": 13, "700 to 1350 nm": 4.6}, "mean_interband_ε2_from_800_to_2500_nm": 10}, "structure": {"cell": {"a": 4.298, "b": 5.09, "c": 19.783}, "sites": [["Ba", "2a", 0, 0, 0], ["Ba", "2a", 0, 0, 0.3652], ["Ba", "2b", 0, 0.5, 0.682], ["Ga", "2b", 0, 0.5, 0.1189], ["Ga", "2b", 0, 0.5, 0.2441], ["Ge", "2a", 0, 0, 0.8159], ["Si", "2a", 0, 0, 0.5505]], "relaxed_in": "r²SCAN", "starting_structure": "a calculated one from the Open Quantum Materials Database"}, "ground_state": {"method": "r²SCAN", "program": "dft", "energy_above_hull_meV_per_atom": 0, "magnetic_order": "none"}, "notes_on_the_results": {"notes": ["The free electrons' plasma energy is 2.16 eV (3.0 along a, 2.1 along b and 0.7 along c). The plasmon is given for light polarised along a, where the crystal conducts best. That polarisation's ε₁ first rises through zero at 0.64 eV, but with an ε₂ of 5.3 that is too damped to count as a plasmon. The lowest zero that is sharp, or has little loss, is the plasmon at 10.61 eV.", "Up to 8 eV, the mean ε₂ of the transitions between bands has a local peak of 15 at 2.5 eV. For light polarised along a, the ε₂ of the transitions between bands is already over 1 at 0.3 eV, the lowest energy that is looked at, so no onset is given. A clear window, in which it stays under 1 just above the plasmon, is looked for only where the plasmon lies under 5 eV.", "At 633 nm, by axis, ε is 7.9 + 19i along a, 7.4 + 8.5i along b and 8.5 + 17i along c. Depending on the polarisation, it reflects 48% along a, 34% along b and 46% along c, a contrast of 14 points.", "Between 0.5 and 5 eV, a small sphere of it in water absorbs with its most prominent peak at 0.60 eV, where its cross-section for each volume is 6.3 μm² per μm³ and ε is −3.4 + 5.7i for the polarisation that absorbs most. By 5 eV that cross-section has risen further, to 84. The sphere's plasmon needs ε₁ near −3.5 and a small ε₂.", "From 0.3 eV, the lowest energy that is looked at, to 0.57 eV the crystal is hyperbolic: ε₁ is negative for one polarisation and positive for another, and in both larger in size than ε₂. The loss matters least at 0.36 eV, where ε is −46 + 19i along a, −19 + 14i along b and 26 + 8.2i along c. Its upper end is set by the negative ε₁, and just beyond it ε is −5.3 + 6.0i along a."]}, "run_times": {"this_property": ["r²SCAN single point with independent-particle optics (7 atoms, 320 k-points, 160-point k-mesh for the optics, 112 bands, k·p interpolation between the k-points): 2.0 min on 4 vCPUs (AMD EPYC)."]}}